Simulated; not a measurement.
{"subject": "A step of wet etching: the Si–H bond of SiF₃–H, attacked in water by H₂O₂ with NH₃, as an oxidant, with 3 further water molecules", "context": "The molecule can be a dissolved product of etching. The etchant is met in the SC-1 clean. Clusters and etchants are crossed systematically, so this needn't be a workable etch, and one step's rate isn't a film's etch rate.", "cluster_smiles": "F[Si:1](F)(F)[H:2]", "etchant_smiles": "[OH:3][OH:4].N", "numbered_atoms": "1 is the centre, 2 leaves it, and 3 or an atom like it attacks, and parts from 4. Protons on N, O, S and halogens are free to move, so the names are of the starting forms.", "total_charge": 0, "method": {"search": "A learned potential (OrbMol-v2), with a correction for the solvent that we fitted to DFT, searched at random for the complexes, intermediates and saddles, with protons passing directly or by way of the other molecules. It kept only paths on which the named etchant breaks the named bond, though a water may bind the centre too, and which leave the cluster's other bonds whole. So an attack by another of the molecules, on another bond or on a capping group may be faster. Most of that search ran on a quicker network that we taught to copy the potential, which then refined the lowest. All structures are closed shells, so no path by way of radicals, or of the solid's own electrons and holes, was searched.", "structures_and_vibrations": "B3LYP-D4 in PySCF, in a C-PCM continuum of water with SMD's radii (but at least 2 Å for metals), then converged the lowest candidates, followed each saddle downhill to both its ends by relaxations in short steps, and gave the vibrations, by differences of its forces. Its basis is def2-SVP on H to F, and def2-TZVP on heavier atoms without the main groups' f functions, with diffuse functions on N, chalcogens and halogens. Every structure, vibration and energy here is from DFT or beyond. ", "energies": "Final energies are single points by PySCF, in the def2-TZVPD basis with density fitting, in SMD's continuum of water at 25 °C, with SMD18's radii for Br and I and at least 2 Å for each metal. Elements past Kr have def2's scalar-relativistic core potentials, and there is no other relativity, no spin–orbit coupling and no counterpoise correction. The second continuum is C-PCM, with 1.2 times the van der Waals radii (1.32 Å for H, and at least 2.4 Å for metals) and no surface tensions. The values in a vacuum are on the same structures. There most ions with two or more negative charges don't bind their last electrons, which only the basis holds in. CCSD(T) is a composite estimate of its basis limit in a vacuum, with ωB97M-V's solvation energy added: Hartree–Fock in quadruple zeta, MP2's correlation extrapolated from triple and quadruple zeta (both by PySCF), and Psi4's DLPNO-CCSD(T) less its local MP2 in triple zeta, with its normal cut-offs, but for a tight one on pairs and looser ones on triples. The bases are jun-cc-pV(n+d)Z for H, B to F and Al to Cl, cc-pwCVnZ for the d block, and aug-cc-pwCVnZ less its highest diffuse shell for the heavier p block, with core potentials from Cu on. The d block's outer cores and the heavier p block's d shells are correlated, and other cores are frozen. On 14 small reactions of ours, the local approximation was 0.014 eV (0.6% of their mean size) from canonical CCSD(T) on average, and at most 0.04 eV (3%), and bound every complex a little too weakly.", "charges_and_bond_orders": "Charges, Wiberg's bond orders (both in intrinsic atomic orbitals) and frontier levels are ωB97M-V's in SMD. Atoms are numbered by their lines in that point's own structure, and angles are in degrees.", "free_energies": "A free energy adds to each method's energy the zero-point and thermal terms of a rigid rotor and harmonic oscillator, with Grimme's free-rotor entropy for soft modes, at 1 mol/L. Each state is the lowest arrangement that was found for it, with no symmetry number or entropy of conformers, so values are for one bond. Changes of conformer and of hydrogen bonds, the moves of protons away from an intermediate's centre or within the reactants' and products' complexes, and a metal's uptake of water are all taken to be fast.", "barriers_and_rates": "The barrier is the largest rise in free energy along the path, from the separate reactants, their complex, or any intermediate that is reached before that rise's top. B3LYP-D4, with estimated thermal terms, judges which minima off the path are so reached. But where such a minimum seemed deep enough to raise the barrier, and its way in lay within about 30 kJ/mol of that top, ωB97M-V at 25 °C settles it for all methods. Every method's barrier is along the path that is lowest by ωB97M-V, which needn't be its own lowest. Rates are Eyring's, with no tunnelling or recrossing. The continuum is that of pure water at 25 °C at every temperature, which is a rough stand-in for a hot or concentrated bath, and its own entropy is counted in the energy. Bringing molecules together costs a gas's entropy here, so a barrier from the separate reactants probably grows too fast with temperature, by roughly 15 kJ/mol in 100 K, and these rates give no reliable activation energy."}, "known_errors": "These calculations missed their check against measurements, in every method. On 31 measured rates of molecules in water, ωB97M-V's barriers are 13 kJ/mol (17%) off on average, which is over a hundredfold in rate. It orders 49 of 53 clearly different pairs of molecules' rates rightly, but its differences are about as far off as the measured ones are large. Against 19 etch rates of Si, Ge and their compounds, each taken as one site's barrier, it's 27 kJ/mol (30%) off, and orders only 16 of 21 clear pairs rightly, so it doesn't predict selectivities. Its 22 activation energies are 30 kJ/mol (51%) too low on average. No molecule tested an oxidation, fluoride's attack on Si, or any bond of Si or Ge but Si–O, and nothing tested HfO₂, ZrO₂, a low-k film or any III–V compound but AlN. For Si–Si and Si–H bonds, ωB97M-V's barriers are 4 kJ/mol (5%) off on average against five etch rates of silicon, in baths with no oxidant. In our oxidations by peroxides, ωB97M-V is on average 14 kJ/mol (about 12% of the barrier) above CCSD(T) at 100 highest saddles whose O–O is over 1.7 Å, by up to 49, but on average level with it at 292 shorter ones. So a barrier with a long O–O is probably too high, and its choice between two mechanisms with unlike O–O lengths is unreliable. The products' complex is the lowest oxidised form that was found, which may lie further steps beyond the last saddle. In our own tests, three new searches in place of the one, with an earlier and less thorough way of following them up, moved 102 barriers by 4 kJ/mol (6%) on average, 13 of them by over 10, and by at most 26. Converging and vibrating the structures again in a triple-zeta basis on every atom moved 21 smaller cases' barriers by 1.2 kJ/mol (1.4%) on average, and by at most 4. The forces leave out the grid's response. Adding it, on a finer grid, moved 34 structures' free energies by 0.3 kJ/mol on average (0.4% of a typical barrier), and by at most 3.", "separate_reactants": {"about": "The zero of every level is the cluster alone at 1 mol/L, and the etchant together with its waters at 1 mol/L, each in the continuum. That leaves out the coming together of NH₃ and H₂O₂ from a dilute bath, whose free energy is +3 kJ/mol by ωB97M-V at 1 mol/L, from three waters round each.", "cluster": {"centre": "Si2", "centre's_charge": 1.9, "centre's_neighbours": [{"atoms": "Si2–H5", "group": "H, which leaves", "length_ang": 1.453, "bond_order": 0.87, "charge": -0.18}, {"atoms": "Si2–F1", "group": "F", "length_ang": 1.59, "bond_order": 0.66, "charge": -0.57, "hydrogen_bonds_accepted": 0, "angle_from_the_leaving_atom": 112}, {"atoms": "Si2–F3", "group": "F", "length_ang": 1.59, "bond_order": 0.66, "charge": -0.57, "hydrogen_bonds_accepted": 0, "angle_from_the_leaving_atom": 112}, {"atoms": "Si2–F4", "group": "F", "length_ang": 1.59, "bond_order": 0.66, "charge": -0.57, "hydrogen_bonds_accepted": 0, "angle_from_the_leaving_atom": 112}], "highest_filled_eV": -13.462, "lowest_empty_eV": 1.014}, "etchant_with_its_waters": {"molecules": "H₂O₂ + NH₃ + 3 H₂O", "highest_filled_eV": -10.094}}, "mechanism": "oxidation in several steps", "lowest_path_found": [{"point": "held point 1", "what": "No lower saddle was found for this part, in which Si2–O6 forms and H12 moves from O6 to N8. In its place this is the structure relaxed with Si2–O6 held apart, from which DFT falls to the bonded side when it's let go.", "force_left_on_that_bond_eV_per_ang": 0.02, "free_energy_at_25_C_kJ_per_mol": {"ωB97M-V": 32.4, "PBE0-D3(BJ)": 34.4, "r²SCAN-D4": 30.8, "LC-ωPBE-D3(BJ)": 34.9, "CCSD(T)": 34.0, "ωB97M-V in C-PCM": 35.2}, "energy_without_thermal_terms_by_ωB97M-V_kJ_per_mol": -15.0, "centre": "Si2", "centre's_charge": 1.88, "centre's_neighbours": [{"atoms": "Si2–H5", "group": "H, which leaves", "length_ang": 1.45, "bond_order": 0.87, "charge": -0.18}, {"atoms": "Si2–F1", "group": "F", "length_ang": 1.589, "bond_order": 0.66, "charge": -0.57, "hydrogen_bonds_accepted": 0, "angle_from_the_leaving_atom": 114}, {"atoms": "Si2–F3", "group": "F", "length_ang": 1.591, "bond_order": 0.66, "charge": -0.57, "hydrogen_bonds_accepted": 0, "angle_from_the_leaving_atom": 113}, {"atoms": "Si2–F4", "group": "F", "length_ang": 1.594, "bond_order": 0.66, "charge": -0.57, "hydrogen_bonds_accepted": 0, "angle_from_the_leaving_atom": 111}, {"atoms": "Si2–O6", "group": "OH(O)", "length_ang": 3.369, "bond_order": 0, "charge": -0.45, "hydrogen_bonds_accepted": 1, "angle_from_the_leaving_atom": 69}]}, {"point": "intermediate 1", "what": "an adduct", "molecules": "SiH₂O₂F₃⁻ + NH₄⁺ + 3 H₂O", "free_energy_at_25_C_kJ_per_mol": {"ωB97M-V": -20.6, "PBE0-D3(BJ)": -15.5, "r²SCAN-D4": -23.3, "LC-ωPBE-D3(BJ)": -20.5, "CCSD(T)": -11.2, "ωB97M-V in C-PCM": -14.0}, "energy_without_thermal_terms_by_ωB97M-V_kJ_per_mol": -87.0, "centre": "Si2", "centre's_charge": 1.75, "centre's_neighbours": [{"atoms": "Si2–H5", "group": "H, which leaves", "length_ang": 1.474, "bond_order": 0.83, "charge": -0.25}, {"atoms": "Si2–F1", "group": "F", "length_ang": 1.645, "bond_order": 0.59, "charge": -0.61, "hydrogen_bonds_accepted": 0, "angle_from_the_leaving_atom": 119}, {"atoms": "Si2–F3", "group": "F", "length_ang": 1.684, "bond_order": 0.52, "charge": -0.65, "hydrogen_bonds_accepted": 0, "angle_from_the_leaving_atom": 92}, {"atoms": "Si2–F4", "group": "F", "length_ang": 1.735, "bond_order": 0.46, "charge": -0.63, "hydrogen_bonds_accepted": 1, "angle_from_the_leaving_atom": 90}, {"atoms": "Si2–O7", "group": "O(O)", "length_ang": 1.719, "bond_order": 0.63, "charge": -0.54, "hydrogen_bonds_accepted": 1, "angle_from_the_leaving_atom": 123}]}, {"point": "saddle 1", "what": "Between the two ends of its descents, Si2–O11 forms.", "unstable_mode_per_cm": "56i", "that_mode_mostly_changes": ["Si2–O11"], "free_energy_at_25_C_kJ_per_mol": {"ωB97M-V": -9.6, "PBE0-D3(BJ)": 1.0, "r²SCAN-D4": -9.0, "LC-ωPBE-D3(BJ)": -7.7, "CCSD(T)": 0.0, "ωB97M-V in C-PCM": -1.8}, "energy_without_thermal_terms_by_ωB97M-V_kJ_per_mol": -68.8, "centre": "Si2", "centre's_charge": 1.74, "centre's_neighbours": [{"atoms": "Si2–H5", "group": "H, which leaves", "length_ang": 1.475, "bond_order": 0.81, "charge": -0.27}, {"atoms": "Si2–F1", "group": "F", "length_ang": 1.688, "bond_order": 0.53, "charge": -0.64, "hydrogen_bonds_accepted": 0, "angle_from_the_leaving_atom": 91}, {"atoms": "Si2–F3", "group": "F", "length_ang": 1.646, "bond_order": 0.57, "charge": -0.62, "hydrogen_bonds_accepted": 0, "angle_from_the_leaving_atom": 106}, {"atoms": "Si2–F4", "group": "F", "length_ang": 1.663, "bond_order": 0.55, "charge": -0.62, "hydrogen_bonds_accepted": 0, "angle_from_the_leaving_atom": 152}, {"atoms": "Si2–O7", "group": "O(O)", "length_ang": 1.81, "bond_order": 0.5, "charge": -0.52, "hydrogen_bonds_accepted": 2, "angle_from_the_leaving_atom": 90}, {"atoms": "Si2–O11", "group": "OH₂", "length_ang": 2.751, "bond_order": 0.09, "charge": -0.77, "hydrogen_bonds_accepted": 1, "angle_from_the_leaving_atom": 75}], "other_imaginary_modes_counted_as_real_per_cm": ["54i"]}, {"point": "intermediate 2", "what": "an adduct", "molecules": "SiH₄O₃F₃⁻ + NH₄⁺ + 2 H₂O", "free_energy_at_25_C_kJ_per_mol": {"ωB97M-V": -11.3, "PBE0-D3(BJ)": -3.0, "r²SCAN-D4": -17.1, "LC-ωPBE-D3(BJ)": -8.6, "CCSD(T)": 0.5, "ωB97M-V in C-PCM": -5.6}, "energy_without_thermal_terms_by_ωB97M-V_kJ_per_mol": -83.7, "centre": "Si2", "centre's_charge": 1.7, "centre's_neighbours": [{"atoms": "Si2–H5", "group": "H, which leaves", "length_ang": 1.49, "bond_order": 0.77, "charge": -0.29}, {"atoms": "Si2–F1", "group": "F", "length_ang": 1.701, "bond_order": 0.5, "charge": -0.62, "hydrogen_bonds_accepted": 0, "angle_from_the_leaving_atom": 172}, {"atoms": "Si2–F3", "group": "F", "length_ang": 1.713, "bond_order": 0.49, "charge": -0.62, "hydrogen_bonds_accepted": 1, "angle_from_the_leaving_atom": 95}, {"atoms": "Si2–F4", "group": "F", "length_ang": 1.687, "bond_order": 0.51, "charge": -0.65, "hydrogen_bonds_accepted": 0, "angle_from_the_leaving_atom": 95}, {"atoms": "Si2–O6", "group": "O(O)", "length_ang": 1.806, "bond_order": 0.52, "charge": -0.54, "hydrogen_bonds_accepted": 1, "angle_from_the_leaving_atom": 83}, {"atoms": "Si2–O11", "group": "OH₂", "length_ang": 1.998, "bond_order": 0.34, "charge": -0.7, "hydrogen_bonds_accepted": 0, "angle_from_the_leaving_atom": 88}]}, {"point": "saddle 2", "what": "Between the two ends of its descents, H5–O6 forms, Si2–H5 breaks, O6–O7 breaks and H15 moves from N8 to O7.", "unstable_mode_per_cm": "732i", "that_mode_mostly_changes": ["H5–O6"], "free_energy_at_25_C_kJ_per_mol": {"ωB97M-V": 52.6, "PBE0-D3(BJ)": 42.3, "r²SCAN-D4": -1.9, "LC-ωPBE-D3(BJ)": 72.6, "CCSD(T)": 53.2, "ωB97M-V in C-PCM": 56.7}, "energy_without_thermal_terms_by_ωB97M-V_kJ_per_mol": -10.4, "centre": "Si2", "centre's_charge": 1.81, "centre's_neighbours": [{"atoms": "Si2–H5", "group": "H, which leaves", "length_ang": 1.584, "bond_order": 0.49, "charge": -0.16}, {"atoms": "Si2–F1", "group": "F", "length_ang": 1.666, "bond_order": 0.53, "charge": -0.63, "hydrogen_bonds_accepted": 0, "angle_from_the_leaving_atom": 98}, {"atoms": "Si2–F3", "group": "F", "length_ang": 1.66, "bond_order": 0.55, "charge": -0.62, "hydrogen_bonds_accepted": 0, "angle_from_the_leaving_atom": 162}, {"atoms": "Si2–F4", "group": "F", "length_ang": 1.716, "bond_order": 0.49, "charge": -0.63, "hydrogen_bonds_accepted": 1, "angle_from_the_leaving_atom": 93}, {"atoms": "Si2–O6", "group": "O(O)", "length_ang": 1.718, "bond_order": 0.61, "charge": -0.59, "hydrogen_bonds_accepted": 0, "angle_from_the_leaving_atom": 60}, {"atoms": "Si2–O11", "group": "OH₂", "length_ang": 1.913, "bond_order": 0.39, "charge": -0.72, "hydrogen_bonds_accepted": 0, "angle_from_the_leaving_atom": 89}], "other_changing_bonds": [{"atoms": "H5–O6", "length_ang": 1.661, "bond_order": 0.27}, {"atoms": "O6–O7", "length_ang": 1.763, "bond_order": 0.62}], "other_imaginary_modes_counted_as_real_per_cm": ["20i"]}, {"point": "the products' complex", "molecules": "SiH₂O₂F₃⁻ + NH₄⁺ + 3 H₂O", "free_energy_at_25_C_kJ_per_mol": {"ωB97M-V": -485.4, "PBE0-D3(BJ)": -476.8, "r²SCAN-D4": -484.1, "LC-ωPBE-D3(BJ)": -487.7, "CCSD(T)": -490.4, "ωB97M-V in C-PCM": -479.5}, "energy_without_thermal_terms_by_ωB97M-V_kJ_per_mol": -559.5, "centre": "Si2", "centre's_charge": 2.0, "centre's_neighbours": [{"atoms": "Si2–H5", "group": "H(O), which leaves", "length_ang": 2.242, "bond_order": 0, "charge": 0.41}, {"atoms": "Si2–F1", "group": "F", "length_ang": 1.708, "bond_order": 0.51, "charge": -0.65, "hydrogen_bonds_accepted": 0}, {"atoms": "Si2–F3", "group": "F", "length_ang": 1.708, "bond_order": 0.48, "charge": -0.62, "hydrogen_bonds_accepted": 1}, {"atoms": "Si2–F4", "group": "F", "length_ang": 1.639, "bond_order": 0.59, "charge": -0.6, "hydrogen_bonds_accepted": 0}, {"atoms": "Si2–O7", "group": "OH", "length_ang": 1.672, "bond_order": 0.69, "charge": -0.89, "hydrogen_bonds_accepted": 1}, {"atoms": "Si2–O11", "group": "OH", "length_ang": 1.674, "bond_order": 0.69, "charge": -0.89, "hydrogen_bonds_accepted": 1}]}], "barrier": {"at_25_C_kJ_per_mol": {"ωB97M-V": 87.5, "PBE0-D3(BJ)": 74.0, "r²SCAN-D4": 33.9, "LC-ωPBE-D3(BJ)": 108.2, "CCSD(T)": 78.9, "ωB97M-V in C-PCM": 85.6}, "range_over_the_methods_kJ_per_mol": 74.3, "that_range_as_percent_of_ωB97M-V's_barrier": 85, "by_ωB97M-V_it_runs": "from intermediate 4, a side well that is reached more easily than that top, to saddle 2", "its_parts_by_ωB97M-V_kJ_per_mol": {"energy_in_a_vacuum": 71.0, "the_continuum": 23.2, "zero_point_energy": -9.3, "thermal_enthalpy": -1.6, "minus_T_times_entropy": 4.2}, "the_same_rise_by_the_structures'_B3LYP-D4_kJ_per_mol": 74.0}, "rates": [{"celsius": 25, "barrier_by_ωB97M-V_kJ_per_mol": 87.5, "log10_of_the_rate_per_second_with_1_mol_per_L_of_etchant_with_its_parts_together": {"ωB97M-V": -2.5, "PBE0-D3(BJ)": -0.2, "r²SCAN-D4": 6.9, "LC-ωPBE-D3(BJ)": -6.2, "CCSD(T)": -1.0, "ωB97M-V in C-PCM": -2.2}}, {"celsius": 80, "barrier_by_ωB97M-V_kJ_per_mol": 88.3, "log10_of_the_rate_per_second_with_1_mol_per_L_of_etchant_with_its_parts_together": {"ωB97M-V": -0.2, "PBE0-D3(BJ)": 1.8, "r²SCAN-D4": 7.0, "LC-ωPBE-D3(BJ)": -3.2, "CCSD(T)": 1.1, "ωB97M-V in C-PCM": 0.1}}], "no_reactants'_complex": "By ωB97M-V at 25 °C, the lowest that was found lies above both the separate reactants and a saddle or held point that leads on from it, so it's left out, and the path starts from the separate reactants.", "another_path": {"mechanism": "oxidation in several steps", "points": [{"point": "held point 2", "what": "No lower saddle was found for this part, in which Si2–O7 forms. In its place this is the structure relaxed with Si2–O6 held apart, from which DFT falls to this part's other end when it's let go. But that descent doesn't close the held bond, and stops with those atoms still 2.86 Å apart.", "force_left_on_that_bond_eV_per_ang": 0.1, "free_energy_at_25_C_kJ_per_mol": {"ωB97M-V": 26.9, "PBE0-D3(BJ)": 31.4, "r²SCAN-D4": 24.3, "LC-ωPBE-D3(BJ)": 30.8, "CCSD(T)": 31.5, "ωB97M-V in C-PCM": 31.6}, "energy_without_thermal_terms_by_ωB97M-V_kJ_per_mol": -19.5, "centre": "Si2", "centre's_charge": 1.83, "centre's_neighbours": [{"atoms": "Si2–H5", "group": "H, which leaves", "length_ang": 1.449, "bond_order": 0.86, "charge": -0.19}, {"atoms": "Si2–F1", "group": "F", "length_ang": 1.596, "bond_order": 0.65, "charge": -0.57, "hydrogen_bonds_accepted": 0, "angle_from_the_leaving_atom": 118}, {"atoms": "Si2–F3", "group": "F", "length_ang": 1.599, "bond_order": 0.64, "charge": -0.57, "hydrogen_bonds_accepted": 0, "angle_from_the_leaving_atom": 117}, {"atoms": "Si2–F4", "group": "F", "length_ang": 1.613, "bond_order": 0.62, "charge": -0.59, "hydrogen_bonds_accepted": 0, "angle_from_the_leaving_atom": 105}, {"atoms": "Si2–O6", "group": "OH(O)", "length_ang": 3.367, "bond_order": 0, "charge": -0.41, "hydrogen_bonds_accepted": 2, "angle_from_the_leaving_atom": 70}]}, {"point": "intermediate 3", "what": "an adduct", "molecules": "SiH₃O₂F₃ + NH₃ + 3 H₂O", "free_energy_at_25_C_kJ_per_mol": {"ωB97M-V": 14.3, "PBE0-D3(BJ)": 13.3, "r²SCAN-D4": 5.6, "LC-ωPBE-D3(BJ)": 13.0, "CCSD(T)": 22.7, "ωB97M-V in C-PCM": 14.6}, "energy_without_thermal_terms_by_ωB97M-V_kJ_per_mol": -35.8, "centre": "Si2", "centre's_charge": 1.8, "centre's_neighbours": [{"atoms": "Si2–H5", "group": "H, which leaves", "length_ang": 1.461, "bond_order": 0.84, "charge": -0.22}, {"atoms": "Si2–F1", "group": "F", "length_ang": 1.625, "bond_order": 0.6, "charge": -0.59, "hydrogen_bonds_accepted": 0, "angle_from_the_leaving_atom": 124}, {"atoms": "Si2–F3", "group": "F", "length_ang": 1.621, "bond_order": 0.61, "charge": -0.59, "hydrogen_bonds_accepted": 0, "angle_from_the_leaving_atom": 121}, {"atoms": "Si2–F4", "group": "F", "length_ang": 1.659, "bond_order": 0.56, "charge": -0.63, "hydrogen_bonds_accepted": 0, "angle_from_the_leaving_atom": 96}, {"atoms": "Si2–O7", "group": "OH(O)", "length_ang": 1.956, "bond_order": 0.35, "charge": -0.4, "hydrogen_bonds_accepted": 0, "angle_from_the_leaving_atom": 85}]}, {"point": "saddle 3", "what": "Between the two ends of its descents, H12 moves from O6 to O11.", "unstable_mode_per_cm": "446i", "that_mode_mostly_changes": ["O6–H12", "O11–H12"], "free_energy_at_25_C_kJ_per_mol": {"ωB97M-V": 18.5, "PBE0-D3(BJ)": 13.7, "r²SCAN-D4": 3.8, "LC-ωPBE-D3(BJ)": 15.1, "CCSD(T)": 29.6, "ωB97M-V in C-PCM": 22.2}, "energy_without_thermal_terms_by_ωB97M-V_kJ_per_mol": -28.7, "centre": "Si2", "centre's_charge": 1.79, "centre's_neighbours": [{"atoms": "Si2–H5", "group": "H, which leaves", "length_ang": 1.473, "bond_order": 0.81, "charge": -0.24}, {"atoms": "Si2–F1", "group": "F", "length_ang": 1.63, "bond_order": 0.6, "charge": -0.6, "hydrogen_bonds_accepted": 0, "angle_from_the_leaving_atom": 123}, {"atoms": "Si2–F3", "group": "F", "length_ang": 1.676, "bond_order": 0.54, "charge": -0.64, "hydrogen_bonds_accepted": 0, "angle_from_the_leaving_atom": 93}, {"atoms": "Si2–F4", "group": "F", "length_ang": 1.629, "bond_order": 0.6, "charge": -0.6, "hydrogen_bonds_accepted": 0, "angle_from_the_leaving_atom": 125}, {"atoms": "Si2–O6", "group": "O(O)", "length_ang": 1.85, "bond_order": 0.45, "charge": -0.46, "hydrogen_bonds_accepted": 1, "angle_from_the_leaving_atom": 83}], "other_changing_bonds": [{"atoms": "O6–H12", "length_ang": 1.213, "bond_order": 0.41}, {"atoms": "O11–H12", "length_ang": 1.199, "bond_order": 0.43}]}, "intermediate 1", {"point": "saddle 4", "what": "Between the two ends of its descents, Si2–O9 forms, H5–O6 forms, Si2–H5 breaks, O6–O7 breaks and H16 moves from N8 to O7.", "unstable_mode_per_cm": "761i", "that_mode_mostly_changes": ["H5–O6"], "free_energy_at_25_C_kJ_per_mol": {"ωB97M-V": 54.7, "PBE0-D3(BJ)": 31.8, "r²SCAN-D4": -9.5, "LC-ωPBE-D3(BJ)": 75.5, "CCSD(T)": 38.7, "ωB97M-V in C-PCM": 59.9}, "energy_without_thermal_terms_by_ωB97M-V_kJ_per_mol": 1.5, "centre": "Si2", "centre's_charge": 1.92, "centre's_neighbours": [{"atoms": "Si2–H5", "group": "H, which leaves", "length_ang": 1.611, "bond_order": 0.43, "charge": -0.1}, {"atoms": "Si2–F1", "group": "F", "length_ang": 1.628, "bond_order": 0.6, "charge": -0.6, "hydrogen_bonds_accepted": 0, "angle_from_the_leaving_atom": 160}, {"atoms": "Si2–F3", "group": "F", "length_ang": 1.617, "bond_order": 0.61, "charge": -0.59, "hydrogen_bonds_accepted": 0, "angle_from_the_leaving_atom": 96}, {"atoms": "Si2–F4", "group": "F", "length_ang": 1.629, "bond_order": 0.59, "charge": -0.58, "hydrogen_bonds_accepted": 1, "angle_from_the_leaving_atom": 94}, {"atoms": "Si2–O6", "group": "O(O)", "length_ang": 1.652, "bond_order": 0.73, "charge": -0.59, "hydrogen_bonds_accepted": 1, "angle_from_the_leaving_atom": 59}], "other_changing_bonds": [{"atoms": "H5–O6", "length_ang": 1.606, "bond_order": 0.31}, {"atoms": "O6–O7", "length_ang": 1.794, "bond_order": 0.57}]}, "the products' complex"], "barrier_at_25_C_kJ_per_mol": {"ωB97M-V": 89.6, "PBE0-D3(BJ)": 63.5, "r²SCAN-D4": 26.2, "LC-ωPBE-D3(BJ)": 111.2, "CCSD(T)": 64.4, "ωB97M-V in C-PCM": 88.8}}, "other_minima": [{"point": "intermediate 4", "what": "an adduct", "molecules": "SiH₂OF₃⁻ + H₂O₂ + NH₄⁺ + 2 H₂O", "free_energy_at_25_C_kJ_per_mol": {"ωB97M-V": -34.9, "PBE0-D3(BJ)": -31.7, "r²SCAN-D4": -35.7, "LC-ωPBE-D3(BJ)": -35.6, "CCSD(T)": -25.7, "ωB97M-V in C-PCM": -28.9}, "energy_without_thermal_terms_by_ωB97M-V_kJ_per_mol": -104.6, "centre": "Si2", "centre's_charge": 1.75, "centre's_neighbours": [{"atoms": "Si2–H5", "group": "H, which leaves", "length_ang": 1.474, "bond_order": 0.83, "charge": -0.24}, {"atoms": "Si2–F1", "group": "F", "length_ang": 1.661, "bond_order": 0.56, "charge": -0.59, "hydrogen_bonds_accepted": 1, "angle_from_the_leaving_atom": 119}, {"atoms": "Si2–F3", "group": "F", "length_ang": 1.755, "bond_order": 0.45, "charge": -0.63, "hydrogen_bonds_accepted": 1, "angle_from_the_leaving_atom": 89}, {"atoms": "Si2–F4", "group": "F", "length_ang": 1.703, "bond_order": 0.5, "charge": -0.66, "hydrogen_bonds_accepted": 0, "angle_from_the_leaving_atom": 91}, {"atoms": "Si2–O11", "group": "OH", "length_ang": 1.669, "bond_order": 0.71, "charge": -0.9, "hydrogen_bonds_accepted": 1, "angle_from_the_leaving_atom": 125}]}], "ways_into_side_wells": [{"from": "intermediate 2", "to": "intermediate 4", "point": "saddle 5", "what": "Between the two ends of its descents, Si2–O7 breaks, H13 moves from O10 to O11 and H22 moves from O11 to O7.", "unstable_mode_per_cm": "477i", "that_mode_mostly_changes": ["O7–H22", "O11–H22", "O10–H13"], "free_energy_at_25_C_kJ_per_mol": {"ωB97M-V": 29.0, "PBE0-D3(BJ)": 30.0, "r²SCAN-D4": 12.9, "LC-ωPBE-D3(BJ)": 25.4, "CCSD(T)": 47.6, "ωB97M-V in C-PCM": 37.1}, "energy_without_thermal_terms_by_ωB97M-V_kJ_per_mol": -37.3, "centre": "Si2", "centre's_charge": 1.7, "centre's_neighbours": [{"atoms": "Si2–H5", "group": "H, which leaves", "length_ang": 1.492, "bond_order": 0.77, "charge": -0.3}, {"atoms": "Si2–F1", "group": "F", "length_ang": 1.733, "bond_order": 0.47, "charge": -0.62, "hydrogen_bonds_accepted": 1, "angle_from_the_leaving_atom": 92}, {"atoms": "Si2–F3", "group": "F", "length_ang": 1.684, "bond_order": 0.52, "charge": -0.65, "hydrogen_bonds_accepted": 0, "angle_from_the_leaving_atom": 98}, {"atoms": "Si2–F4", "group": "F", "length_ang": 1.709, "bond_order": 0.49, "charge": -0.62, "hydrogen_bonds_accepted": 1, "angle_from_the_leaving_atom": 168}, {"atoms": "Si2–O7", "group": "O(O)", "length_ang": 2.002, "bond_order": 0.36, "charge": -0.45, "hydrogen_bonds_accepted": 2, "angle_from_the_leaving_atom": 82}, {"atoms": "Si2–O10", "group": "OH", "length_ang": 1.805, "bond_order": 0.52, "charge": -0.86, "hydrogen_bonds_accepted": 1, "angle_from_the_leaving_atom": 90}], "other_changing_bonds": [{"atoms": "O7–H22", "length_ang": 1.333, "bond_order": 0.31}, {"atoms": "O10–H13", "length_ang": 1.418, "bond_order": 0.26}, {"atoms": "O11–H13", "length_ang": 1.075, "bond_order": 0.57}, {"atoms": "O11–H22", "length_ang": 1.117, "bond_order": 0.52}]}], "net_reaction": {"about": "That bond's reaction with the neutral reagent, between separate molecules in the continuum with no explicit water, each at 1 mol/L but for water, which is pure. The path's own products may differ from these, as by taking up water. Against eight measured equilibria, ωB97M-V's net reactions are 28 kJ/mol (109%) too favourable for the four in which HF replaces a borate's OH, and 6 (47%) off on average for the rest.", "smiles": "F[SiH](F)F + OO >> O + O[Si](F)(F)F", "free_energy_at_25_C_kJ_per_mol": {"ωB97M-V": -442.5, "PBE0-D3(BJ)": -437.4, "r²SCAN-D4": -442.3, "LC-ωPBE-D3(BJ)": -442.9, "CCSD(T)": -455.8, "ωB97M-V in C-PCM": -440.4}, "energy_without_thermal_terms_by_ωB97M-V_kJ_per_mol": -458.6}, "other_saddles_or_held_points": {"about": "These are the structures' own B3LYP-D4 energies, with no thermal terms, above the separate reactants. None is on the paths above.", "list": [{"between": ["an adduct", "an adduct"], "is_a_saddle": true, "energy_kJ_per_mol": -53.9, "changing_bonds_ang": ["O–H 1.17", "O–H 1.25"]}, {"between": ["intermediate 4", "intermediate 1"], "is_a_saddle": true, "energy_kJ_per_mol": -33.5, "changing_bonds_ang": ["Si–O 1.94", "Si–O 1.88", "O–H 1.31", "O–H 1.31", "O–H 1.13", "O–H 1.13"]}, {"between": ["the products' complex", "an adduct"], "is_a_saddle": true, "energy_kJ_per_mol": -16.1, "changing_bonds_ang": ["Si–H 1.56", "H–O 1.78", "O–O 1.67"]}, {"between": ["intermediate 3", "an adduct"], "is_a_saddle": true, "energy_kJ_per_mol": -11.1, "changing_bonds_ang": ["Si–N 2.76"]}]}, "starts_in_the_search": 8167, "series": ["Si–H, with F or SiH₃ on the centre, in which what changes is the number of SiH₃ groups on the centre", "Si–H, with F or GeH₃ on the centre, in which what changes is the number of GeH₃ groups on the centre", "Si–H, with H or F on the centre, in which what changes is the number of F groups on the centre", "Si–H, with OH or F on the centre, in which what changes is the number of F groups on the centre", "SiF₃–H with each etchant"], "structures_ang": {"the separate cluster": ["F 0.373 0.814 1.287", "Si -0.049 0.029 -0.030", "F 1.242 -0.058 -0.954", "F -0.407 -1.457 0.408", "H -1.159 0.673 -0.711"], "held point 1": ["F 0.922 -0.382 -2.461", "Si 2.129 0.637 -2.289", "F 3.009 0.132 -1.064", "F 3.039 0.462 -3.585", "H 1.706 2.016 -2.139", "O 0.373 1.055 0.557", "O -0.561 1.514 -0.442", "N -0.795 1.850 2.796", "O -0.815 -2.808 -0.893", "O -2.273 -0.503 -0.909", "O 0.943 -1.623 0.806", "H -0.068 1.364 1.440", "H -1.170 0.734 -0.572", "H -1.722 1.430 2.903", "H -0.260 1.601 3.632", "H -0.927 2.865 2.823", "H -1.234 -3.555 -0.440", "H -0.130 -2.469 -0.261", "H -2.950 -0.566 -0.219", "H -1.814 -1.382 -0.903", "H 1.872 -1.705 0.542", "H 0.726 -0.667 0.681"], "intermediate 1": ["F 0.866 -0.091 -2.302", "Si 0.259 -1.531 -1.789", "F -1.042 -1.390 -2.848", "F 1.568 -1.649 -0.656", "H 0.717 -2.775 -2.432", "O -2.141 -1.298 -0.481", "O -0.718 -1.499 -0.375", "N -0.187 -0.429 2.137", "O 0.336 2.368 0.066", "O 2.195 0.488 0.890", "O -2.094 1.355 -0.651", "H -2.193 -0.300 -0.551", "H -0.411 -0.901 1.228", "H -0.196 -1.107 2.906", "H -0.874 0.309 2.324", "H 0.757 -0.012 2.035", "H 1.040 1.739 0.349", "H 0.243 2.990 0.804", "H 3.135 0.681 1.022", "H 2.150 -0.284 0.285", "H -1.201 1.698 -0.390", "H -2.211 1.637 -1.571"], "saddle 1": ["F -2.422 2.234 0.146", "Si -1.575 0.937 -0.523", "F -2.700 0.537 -1.656", "F -2.047 -0.008 0.762", "H -0.633 1.856 -1.187", "O 0.488 -0.235 -1.889", "O -0.451 -0.451 -0.820", "N 0.632 -1.290 1.564", "O -1.404 -3.009 -1.248", "O 2.372 1.170 -0.455", "O 0.313 1.540 1.385", "H 1.228 0.237 -1.428", "H 0.275 -1.124 0.589", "H 0.016 -1.939 2.064", "H 0.629 -0.369 2.028", "H 1.584 -1.670 1.545", "H -2.371 -2.964 -1.213", "H -1.108 -2.080 -1.105", "H 2.737 1.925 -0.944", "H 3.146 0.682 -0.129", "H 1.097 1.578 0.795", "H 0.193 2.441 1.717"], "intermediate 2": ["F 1.947 0.968 0.847", "Si 1.330 -0.272 -0.141", "F 1.210 0.820 -1.455", "F 2.889 -0.756 -0.570", "H 0.655 -1.397 -0.847", "O -0.328 0.049 0.498", "O -0.540 1.118 1.471", "N -2.339 0.413 -1.345", "O -0.087 -0.832 3.390", "O -0.554 0.772 -3.522", "O 1.581 -1.484 1.428", "H -1.613 0.255 -0.595", "H 0.331 1.567 1.478", "H -2.971 -0.392 -1.397", "H -2.884 1.255 -1.135", "H -1.836 0.532 -2.253", "H -0.385 -0.016 2.929", "H 0.332 -0.526 4.209", "H 0.180 0.745 -2.872", "H -0.416 0.000 -4.092", "H 1.003 -1.285 2.226", "H 2.496 -1.534 1.749"], "saddle 2": ["F -0.056 -2.591 -0.671", "Si 0.136 -1.221 0.258", "F -1.046 -0.268 -0.414", "F -0.975 -1.833 1.414", "H 1.387 -1.697 1.103", "O 0.906 -0.124 1.333", "O 0.284 1.523 1.427", "N -2.107 0.584 2.329", "O 0.655 -1.409 -3.603", "O 1.631 1.956 -0.846", "O 1.320 -0.652 -1.131", "H -1.969 -0.426 2.163", "H 0.837 1.799 2.177", "H -2.902 0.917 1.774", "H -1.216 1.074 2.025", "H -2.293 0.756 3.323", "H 0.962 -0.796 -4.290", "H -0.308 -1.449 -3.721", "H 1.104 2.481 -1.468", "H 1.108 1.947 0.003", "H 1.057 -0.910 -2.060", "H 1.486 0.340 -1.122"], "the products' complex": ["F 1.553 3.241 -0.182", "Si 1.428 1.585 0.215", "F 1.335 -0.075 0.605", "F 2.965 1.612 0.786", "H -0.031 2.824 1.380", "O 0.142 -2.025 2.109", "O 1.173 1.168 -1.385", "N 0.066 -1.354 -1.928", "O -1.798 -1.776 0.107", "O -2.360 0.843 0.786", "O 0.175 1.882 1.284", "H 0.704 -2.814 2.092", "H 1.140 1.911 -2.005", "H 0.805 -2.061 -1.850", "H 0.663 -1.331 1.655", "H -0.665 -1.532 -1.189", "H -2.074 -0.852 0.319", "H -1.182 -2.004 0.839", "H -0.356 -1.419 -2.860", "H -2.704 1.375 0.052", "H 0.482 -0.405 -1.790", "H -1.462 1.207 0.961"], "held point 2": ["F -1.246 -1.452 1.666", "Si -2.361 -1.449 0.523", "F -3.216 -0.100 0.586", "F -3.413 -2.529 1.096", "H -1.985 -1.940 -0.788", "O 0.570 -0.099 -0.438", "O -0.817 0.285 -0.382", "N 1.412 1.165 -2.548", "O 0.994 -2.854 -0.518", "O 1.550 0.711 2.034", "O -0.653 2.239 1.428", "H 0.921 0.410 -1.297", "H -0.812 1.055 0.264", "H 1.311 2.179 -2.449", "H 0.892 0.896 -3.387", "H 2.400 0.983 -2.740", "H 1.075 -3.111 0.413", "H 0.823 -1.886 -0.491", "H 1.349 0.365 1.133", "H 2.420 1.132 1.956", "H 0.145 1.838 1.849", "H -1.358 2.163 2.091"], "intermediate 3": ["F 0.068 1.274 -2.915", "Si 1.330 1.112 -1.905", "F 1.752 -0.436 -1.671", "F 2.463 1.391 -3.084", "H 1.802 2.155 -0.997", "O 0.456 0.615 0.719", "O -0.089 0.855 -0.584", "N -0.776 2.403 2.107", "O -0.497 -3.212 -0.570", "O -1.800 -0.921 -1.004", "O 1.036 -2.021 1.334", "H -0.053 1.349 1.311", "H -0.809 0.098 -0.742", "H -1.788 2.250 2.118", "H -0.467 2.426 3.082", "H -0.621 3.339 1.723", "H -1.017 -3.923 -0.167", "H 0.100 -2.881 0.150", "H -2.540 -0.853 -0.381", "H -1.387 -1.818 -0.843", "H 0.846 -1.078 1.115", "H 1.991 -2.122 1.203"], "saddle 3": ["F -2.464 0.447 -0.382", "Si -1.688 1.840 -0.043", "F -3.073 2.763 -0.245", "F -1.632 2.140 1.557", "H -0.946 2.601 -1.063", "O -0.085 0.929 0.103", "O -0.057 -0.179 1.023", "N 1.882 0.554 2.608", "O 0.129 -2.055 -2.573", "O -0.688 -2.618 -0.067", "O 1.103 0.236 -1.878", "H 0.516 0.575 -0.890", "H 0.728 0.097 1.668", "H 2.020 -0.089 3.391", "H 1.698 1.476 3.011", "H 2.778 0.619 2.117", "H -0.257 -2.341 -1.701", "H 0.739 -0.666 -2.193", "H -0.480 -1.745 0.345", "H -1.642 -2.736 0.058", "H -0.626 -1.956 -3.173", "H 2.044 0.108 -1.671"], "saddle 4": ["F -2.593 1.136 -0.163", "Si -2.219 -0.260 -0.911", "F -3.600 -0.457 -1.730", "F -2.280 -1.197 0.420", "H -1.375 -1.342 -1.756", "O -0.830 0.167 -1.698", "O -0.311 1.882 -1.601", "N 0.715 1.862 0.923", "O -0.182 -0.404 2.359", "O 1.771 -2.009 1.319", "O 1.817 -0.683 -1.072", "H 0.446 2.726 1.405", "H 0.411 1.787 -2.245", "H 0.344 1.038 1.455", "H 1.738 1.808 0.895", "H 0.334 1.873 -0.071", "H -1.020 -0.715 1.981", "H 0.492 -1.052 2.034", "H 1.506 -2.929 1.172", "H 1.806 -1.601 0.417", "H 2.126 -1.208 -1.826", "H 0.902 -0.422 -1.305"], "intermediate 4": ["F 1.528 -0.637 1.652", "Si -0.032 -1.036 2.060", "F 0.160 -2.502 1.115", "F -0.146 0.383 2.996", "H -0.276 -1.875 3.247", "O -1.306 -1.653 -1.488", "O -0.543 -2.876 -1.438", "N -0.789 2.167 0.218", "O 1.814 1.222 -0.425", "O 0.470 0.027 -2.526", "O -1.208 -0.461 1.026", "H -0.658 -1.006 -1.903", "H -0.199 -2.858 -0.513", "H 0.214 2.080 -0.044", "H 0.054 0.752 -3.017", "H -1.341 2.443 -0.601", "H 2.677 1.641 -0.566", "H 1.937 0.588 0.307", "H -0.903 2.871 0.955", "H 0.982 0.464 -1.804", "H -1.338 -0.960 0.187", "H -1.099 1.225 0.563"], "saddle 5": ["F -1.426 -1.013 -0.860", "Si -0.347 0.176 -1.510", "F -0.567 -0.427 -3.067", "F -1.679 1.242 -1.617", "H 0.855 -0.622 -1.134", "O -1.261 1.555 0.948", "O -0.139 0.843 0.365", "N 0.436 -1.230 2.135", "O -0.716 -3.227 0.504", "O 0.729 1.504 -2.090", "O 1.648 2.420 -0.018", "H -1.791 1.756 0.148", "H 1.422 2.144 -1.031", "H -0.002 -1.094 3.052", "H 0.040 -2.081 1.672", "H 1.448 -1.340 2.260", "H -1.044 -2.502 -0.073", "H -1.513 -3.668 0.837", "H 0.242 -0.404 1.515", "H 0.266 2.184 -2.603", "H 2.528 2.070 0.208", "H 0.869 1.715 0.360"]}, "run_times": ["search by a learned potential (OrbMol-v2) plus a model of solvation, 3 runs (17 to 22 atoms): 282 to 1,031 s each on 16 vCPUs (AMD EPYC).", "convergence of saddles, with the descents to their ends, by B3LYP-D4 in C-PCM water, in PySCF, 11 runs (22 atoms): 143 to 681 s each on 8 vCPUs (AMD EPYC, Intel Xeon).", "relaxation of the lowest candidates by B3LYP-D4 in C-PCM water, in PySCF, 6 runs (22 atoms): 229 to 2,473 s each on 8 vCPUs (AMD EPYC, Intel Xeon).", "vibrations by B3LYP-D4 in C-PCM water, in PySCF, 15 runs (17 to 22 atoms): 131 to 612 s each on 16 vCPUs (AMD EPYC, Intel Xeon).", "def2-TZVPD single points in PySCF, in four functionals in SMD water, and in ωB97M-V also in C-PCM and a vacuum, 21 runs (3 to 22 atoms): 18 to 889 s each on 4 vCPUs (AMD EPYC, Intel Xeon).", "search by a learned potential (OrbMol-v2) plus a model of solvation, 4 runs (3 to 6 atoms): 10 to 93 s each on 4 vCPUs (AMD EPYC).", "relaxation of the lowest candidates by B3LYP-D4 in C-PCM water, in PySCF, 9 runs (3 to 17 atoms): 16 to 203 s each on 4 vCPUs (AMD EPYC).", "vibrations by B3LYP-D4 in C-PCM water, in PySCF, 4 runs (3 to 6 atoms): 7 to 37 s each on 4 vCPUs (AMD EPYC)."]}